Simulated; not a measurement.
{"formula": "Eu2O2(CN2)", "space_group": "P-3m1", "property": "band gap", "method": {"name": "HSE06, without phonons or spin–orbit coupling", "program": "dft", "known_error": "We have no test on trivalent europium, whose empty 4f level may set the gap, and in our tests on three chalcogenides of divalent europium, whose gaps start from 4f levels, HSE06 was 1 to 1.5 eV narrower than the measured gap."}, "notes": ["The least direct gap is taken within one spin.", "HSE06's band edges were sought on its k-mesh, at points where the ground state's bands lie at or near their edges, and where its own levels pointed to a narrower gap. So a place that symmetry doesn't fix is usually taken from those bands, and is only rough.", "HSE06 with spin–orbit coupling isn't set up here for magnets.", "Spin–orbit coupling, which is left out, splits a partly filled f shell, and may change this gap markedly.", "Coordinates of k are in the reciprocal axes of the conventional cell.", "The remaining notes are on the crystal's structure and ground state.", "r²SCAN can make the volume of a compound of divalent Eu 5% too small. It also binds trivalent Eu too weakly, by about 0.6 eV for each Eu atom beyond its usual error, in our test against measurement.", "r²SCAN can choose the wrong magnetic order in a metal."], "caution": "The crystal's structure or ground state is in some doubt; see the notes after the results.", "structure": {"cell": {"a": 3.812, "c": 8.202}, "sites": [["Eu", "2d", "1/3", "2/3", 0.3188], ["C", "1a", 0, 0, 0], ["O", "2d", "1/3", "2/3", 0.6034], ["N", "2c", 0, 0, 0.1497]], "relaxed_in": "r²SCAN", "starting_structure": "a calculated one from the Materials Project"}, "values": {"band_gap_eV": 2.7, "gap_type": "indirect", "valence_top_at": "near k = (0, 0.04, 0.29)", "conduction_bottom_at": "near k = (0.43, 0, 0.25)", "least_direct_gap_eV": 2.73, "least_direct_gap_at": "near k = (0, 0.04, 0.29)", "band_gap_with_spin_orbit_eV": null}, "ground_state": {"method": "r²SCAN", "program": "dft", "energy_above_hull_meV_per_atom": 0, "band_gap_eV": 0.0, "magnetic_order": "ferromagnetic", "kind_of_order_is_decided_in_this_method": false}, "notes_on_the_results": {"notes": ["Both edges belong to the majority spin.", "The structure was relaxed as a metal's, since r²SCAN leaves it no gap.", "The remaining notes are on the crystal's structure and ground state.", "Its Eu has a moment of about 6 μB, which marks it as trivalent, or nearly so. The real trivalent ion has no moment in its ground state, since its orbital moment, which is left out here, cancels its spin. r²SCAN also puts its one empty majority-spin 4f level at or just above the Fermi level, which closes any real gap or makes it far too narrow.", "The magnetic order is undecided, since the lowest states are too close to rank with confidence.", "The gap depends on the order: in r²SCAN and on the same k-points, another state, with opposed spins and no net moment, has a gap of 0.24 eV.", "r²SCAN puts europium's filled 4f states too high, which often closes a gap, and then makes its magnetic order unreliable. In that functional the crystal's electrons nearly fill whole bands, so the real one may well be a semiconductor."]}, "run_times": {"this_property": ["HSE06 single point with band energies (7 atoms, 196 k-points, bands at 7 k-points, spin-polarised): 39 s on 16 vCPUs (AMD EPYC)."]}}